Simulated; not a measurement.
{"formula": "Ca2(C2O4)Cl2·2H2O", "space_group": "C2/m", "property": "Bader charges", "method": {"name": "r²SCAN, with Bader's analysis of the density", "program": "our DFT code", "known_error": "In our tests on over 100 crystals, our DFT code's and VASP's mean charges of an element differed by 0.01 e in the median, and by about 0.3 e at most, in perchlorates, where our DFT code's match a calculation with all the electrons."}, "notes": ["A Bader charge is not an oxidation state: in a salt it's usually smaller, and in an alloy it also counts how the atoms share the space.", "Our own script averages the atoms' charges, and gives any maximum of the density on a bond between two like atoms of a non-metal or metalloid to those atoms.", "The remaining notes are on the crystal's structure and ground state.", "The gap in r²SCAN is typically 20 to 30% too narrow, by our tests."], "values": {"mean_charges_e": {"Ca": 1.66, "H": 0.61, "C": 1.75, "O": -1.29, "Cl": -0.77}, "mean_basin_volumes_Å3": {"Ca": 12.1, "H": 1.9, "C": 4.6, "O": 14.8, "Cl": 29.3}}, "structure": {"cell": {"a": 9.779, "b": 7.346, "c": 6.931, "beta": 130.84}, "sites": [["Ca", "4i", 0.1364, 0, 0.8866], ["H", "8j", 0.0903, 0.2722, 0.5282], ["C", "4g", 0, 0.3942, 0], ["O", "4h", 0, 0.1895, 0.5], ["O", "8j", 0.1108, 0.3178, 0.9916], ["Cl", "4i", 0.2362, 0, 0.3784]], "relaxed_in": "r²SCAN", "starting_structure": "a measured one from the Crystallography Open Database"}, "ground_state": {"method": "r²SCAN", "program": "our DFT code", "energy_above_hull_meV_per_atom": 2, "magnetic_order": "none"}, "run_times": {"this_property": ["Our DFT code, r²SCAN single point with Bader charges (16 atoms, 200 k-points): 12 s on 16 vCPUs (AMD EPYC)."]}}